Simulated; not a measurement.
{"formula": "MnTiWO6", "space_group": "P-31c", "property": "refractive index and optical absorption", "method": {"name": "r²SCAN+U by independent particles, moved to HSE06's gap, without excitons, local fields, phonons or spin–orbit coupling", "program": "dft", "known_error": "We have no test on magnets, and in our tests on 54 other crystals with direct gaps over 1.2 eV, it missed the refractive index measured below the gap by 3% on average."}, "notes": ["In a magnet one shift for all transitions is crude, and those within an ion's own shell, which colour many such crystals, are missing. If p, d or f levels of W form a band edge, spin–orbit coupling mixes them, which can brighten a weak or forbidden transition, though not one that parity forbids.", "The onsets share the error of HSE06's gap. In our tests on 44 magnetic insulators of 3d metals, HSE06 missed the measured gap, mostly an edge of absorption, by 0.7 eV on average, and was usually too wide.", "The remaining notes are on the crystal's structure and ground state.", "In our tests on oxides of divalent Mn or Ni, the gap in r²SCAN with a U was mostly too narrow, by up to 1.8 eV.", "r²SCAN+U can choose the wrong magnetic order, or give one to a crystal that really has none."], "structure": {"cell": {"a": 5.079, "c": 9.189}, "sites": [["Mn", "2b", 0, 0, 0], ["Ti", "2c", "1/3", "2/3", 0.25], ["W", "2d", "2/3", "1/3", 0.25], ["O", "12i", 0.006, 0.3613, 0.6363]], "relaxed_in": "r²SCAN+U (U = 1.7 eV on Mn, 1.4 eV on Ti and 3 eV on W)", "starting_structure": "a calculated one from the Alexandria database"}, "values": {"refractive_index_at_long_wavelengths": 2.33, "electronic_permittivity": 5.41, "refractive_index_at_589_nm": 2.45, "refractive_index_at_589_nm_by_polarisation": {"across c": 2.51, "along c": 2.34}, "birefringence_at_long_wavelengths": 0.158, "birefringence_at_589_nm": 0.166, "abbe_number": 13, "onset_of_direct_absorption_at_1_per_μm_eV": 3.37, "onset_above_band_gap_eV": 0.07, "onset_of_direct_absorption_at_10_per_μm_eV": 3.48, "direct_absorption_at_589_nm_per_μm": 0, "efficiency_of_an_ideal_solar_cell_0.5_μm_thick_by_direct_absorption_percent": 1.9}, "ground_state": {"method": "r²SCAN+U", "program": "dft", "energy_above_hull_meV_per_atom": 61, "magnetic_order": "antiferromagnetic"}, "notes_on_the_results": {"notes": ["Every transition is moved up by 0.81 eV, which makes the least direct gap 3.30 eV, as in HSE06. That is also its band gap.", "The transition across r²SCAN+U's least direct gap, at M, is forbidden or nearly so: its Kane energy 2|p|²/m is under 0.01 eV. The first transition at that point whose mean Kane energy is 1 eV or more lies 1.21 eV higher.", "The polarisations' onsets lie close together: their spread, from where one reaches 1 per μm to where all do, is 0.04 eV.", "Up to 10 eV, the mean ε₂, smoothed, has peaks of 5.2 at 3.7 eV, 7.3 at 5.8 eV and 5.0 at 8.8 eV."]}, "run_times": {"this_property": ["HSE06 single point with band energies (18 atoms, 48 k-points, bands at 3 k-points, spin-polarised): 47 s on 16 vCPUs (AMD EPYC).", "r²SCAN+U single point with independent-particle optics, 2 runs (18 atoms, 256 k-points, spin-polarised): 30 s (1 k-point for the optics, 55 empty bands) and 11 min (78 empty bands) on 16 vCPUs (AMD EPYC).", "Together these used 3.2 vCPU-hours."]}}